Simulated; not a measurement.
{"formula": "Nb3As", "space_group": "P4_2/n", "property": "Bader charges", "method": {"name": "r²SCAN, with Bader's analysis of the density", "program": "our DFT code", "known_error": "In our tests on over 100 crystals, our DFT code's and VASP's mean charges of an element differed by 0.01 e in the median, and by about 0.3 e at most, in perchlorates, where our DFT code's match a calculation with all the electrons."}, "notes": ["Sites are numbered by element in the order of the structure's list, and are given only where an element's atoms differ by 0.05 e or more.", "A Bader charge is not an oxidation state: in a salt it's usually smaller, and in an alloy it also counts how the atoms share the space.", "Our own script averages the atoms' charges, and gives any maximum of the density on a bond between two like atoms of a non-metal or metalloid to those atoms.", "Electrons between the atoms, as in an electride, count as an atom's unless the density has a maximum there."], "caution": "The crystal's structure or ground state is in some doubt; see the notes after the results.", "structure": {"origin_choice": 2, "cell": {"a": 10.307, "c": 5.229}, "sites": [["Nb", "8g", 0.0362, 0.5559, 0.2394], ["Nb", "8g", 0.1011, 0.2384, 0.0196], ["Nb", "8g", 0.1563, 0.6657, 0.7264], ["As", "8g", 0.0436, 0.2286, 0.521]], "relaxed_in": "r²SCAN", "starting_structure": "a measured one from the Crystallography Open Database"}, "values": {"mean_charges_e": {"Nb": 0.51, "As": -1.54}, "charges_of_unlike_sites_e": {"Nb1": 0.44, "Nb2": 0.65, "Nb3": 0.45}, "mean_basin_volumes_Å3": {"Nb": 16.7, "As": 19.4}}, "ground_state": {"method": "r²SCAN", "program": "our DFT code", "energy_above_hull_meV_per_atom": 0, "magnetic_order": "none"}, "notes_on_the_results": {"notes": ["The remaining notes are on the crystal's structure and ground state.", "Learned potentials relaxed some other structures of this formula and put them higher, and DFT didn't calculate them, so one may still be lower."]}, "run_times": {"this_property": ["Our DFT code, r²SCAN single point with Bader charges (32 atoms, 160 k-points): 41 s on 16 vCPUs (AMD EPYC)."]}}